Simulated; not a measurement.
{"formula": "Co3Ni4Pt4", "space_group": "Immm", "property": "electric field gradients and quadrupole couplings", "method": {"name": "r²SCAN", "program": "our DFT code", "known_error": "These runs use our DFT code's usual PAW data, as the ground state did."}, "notes": ["The gradients are for atoms at rest. Vzz is the tensor's principal value of largest size. A coupling is the size of eQVzz/h, for the isotope's tabulated quadrupole moment Q (Stone, IAEA, INDC(NDS)-0833, 2021). A site's number counts its element's sites in the structure's order.", "Spin–orbit coupling is left out, which can move the gradients at and beside Pt. In our tests it moved some heavy elements' by next to nothing, and Bi's in Bi₂Se₃ by over half.", "The gradients are those of the magnetic state, whose order, uneven filling of the orbitals or slight distortion can give a site a gradient or an asymmetry that the structure's symmetry forbids. Where it makes a site's atoms differ, the largest is given. An NQR line leaves out the hyperfine field of that order, which would split it.", "The remaining notes are on the crystal's structure and ground state.", "r²SCAN puts the magnetic metals Cr, Fe and Co too low in energy beside many of their compounds, so one that has been made can seem unstable, most of all where that element is among its competing phases.", "r²SCAN can give a metal moments that are too large, or that the real one lacks, and can choose the wrong order."], "caution": "Some of these results are doubtful; see the notes after them.", "structure": {"cell": {"a": 2.648, "b": 3.62, "c": 28.816}, "sites": [["Co", "2a", 0, 0, 0], ["Co", "4i", 0, 0, 0.364], ["Ni", "4i", 0, 0, 0.0938], ["Ni", "4i", 0, 0, 0.271], ["Pt", "4i", 0, 0, 0.1824], ["Pt", "4i", 0, 0, 0.4523]], "relaxed_in": "r²SCAN", "starting_structure": "a calculated one from the Alexandria database"}, "values": {"sites": {"Co1": {"Vzz_1e21_V_per_m2": -3.42, "asymmetry": 0.52, "isotope": "59Co", "quadrupole_coupling_size_MHz": 34.7, "highest_NQR_line_MHz": 7.22}, "Co2": {"Vzz_1e21_V_per_m2": -3.92, "asymmetry": 0.06, "isotope": "59Co", "quadrupole_coupling_size_MHz": 39.9, "highest_NQR_line_MHz": 8.54}, "Ni1": {"Vzz_1e21_V_per_m2": -2.31, "asymmetry": 0.36, "isotope": "61Ni", "quadrupole_coupling_size_MHz": 9.06, "highest_NQR_line_MHz": 4.63}, "Ni2": {"Vzz_1e21_V_per_m2": 0.67, "asymmetry": 0.63, "isotope": "61Ni", "quadrupole_coupling_size_MHz": 2.64, "highest_NQR_line_MHz": 1.41}, "Pt1": {"Vzz_1e21_V_per_m2": -8.49, "asymmetry": 0.69, "Vzz_axis": "along a (towards a neighbouring Pt)"}, "Pt2": {"Vzz_1e21_V_per_m2": -8.8, "asymmetry": 0.98}}}, "ground_state": {"method": "r²SCAN", "program": "our DFT code", "energy_above_hull_meV_per_atom": 25, "magnetic_order": "ferromagnetic"}, "notes_on_the_results": {"notes": ["At Pt1, a coarser mesh of k-points changes the gradient by 7%.", "By Löwdin's projections in our DFT code, Pt1's d orbitals hold 9.04 electrons, and dxy + dx²−y² − (dxz + dyz)/2 − dz² is +0.05, with z along the axis of Vzz; Pt2's d orbitals hold 9.04 electrons, and dxy + dx²−y² − (dxz + dyz)/2 − dz² is +0.05, with z along the axis of Vzz. These counts move charge from anions to cations, so they compare only between sites with like neighbours, and to about 0.03 electron. A positive imbalance makes Vzz more positive, but uneven p orbitals, which aren't counted, often outweigh it.", "The gradient at Pt1 and Pt2 is what is left of large parts that cancel.", "The gradient at Ni1 and Ni2 is less sure than the known error says. In our repeats of gradients over 0.3 × 10²¹ V/m² that passed our other checks, our DFT code's and VASP's sizes differed by over a quarter at 17 of 48 sites of Ni, against 4% of the sites of most other elements.", "At Co1, Co2, Ni1 and Ni2, a coarser mesh of k-points may change the gradient by up to a quarter, or by 0.04 × 10²¹ V/m² where it is small.", "We haven't compared a gradient at Pt1 and Pt2 with measurement, so the known error doesn't cover it.", "Where the asymmetry is near 1, Vzz's sign and axis say little."]}, "run_times": {"this_property": ["Our DFT code, r²SCAN single point with electric field gradients (11 atoms, 1,568 k-points, spin-polarised): 1.7 min on 16 vCPUs (Intel Xeon).", "Our DFT code, r²SCAN single point with electric field gradients on a coarser k-mesh as a check (11 atoms, 640 k-points, spin-polarised): 7.4 min on 4 vCPUs (Intel Xeon).", "Our DFT code, r²SCAN single point (11 atoms, 640 k-points, spin-polarised): 1.8 min on 16 vCPUs (AMD EPYC).", "Together these used 85 vCPU-minutes."]}}